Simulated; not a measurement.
{"formula": "Ba2NdMoO6", "space_group": "P-1", "property": "electric field gradients and quadrupole couplings", "method": {"name": "r²SCAN+U (U = 2.7 eV on Mo)", "program": "our DFT code", "known_error": "In our tests on 74 crystals, none a known magnet or with a U, 83 quadrupole couplings lay typically 10% from the measured ones, but small ones can be far off, and in four salts with nearly degenerate d orbitals Fe's Mössbauer splittings were mostly 1.6 to 3 times too large."}, "notes": ["The gradients are for atoms at rest. Vzz is the tensor's principal value of largest size. A coupling is the size of eQVzz/h, for the isotope's tabulated quadrupole moment Q (Stone, IAEA, INDC(NDS)-0833, 2021). A site's number counts its element's sites in the structure's order.", "The gradients are those of the magnetic state, whose order, uneven filling of the orbitals or slight distortion can give a site a gradient or an asymmetry that the structure's symmetry forbids. Where it makes a site's atoms differ, the largest is given. An NQR line leaves out the hyperfine field of that order, which would split it.", "Any hyperfine field from the 4f moments of Nd is left out.", "The remaining notes are on the crystal's structure and ground state.", "The crystal's structure is within 0.1 Å of space group C2/m.", "Nd is calculated as trivalent, with its 4f electrons held in the core, so their moment and levels are left out. Its PAW file is pslibrary's, regenerated with an added f projector that was set by agreement with VASP.", "The gap in r²SCAN+U may be too narrow, but a U on Mo or W can also open a gap in a crystal that is really a metal.", "r²SCAN+U can choose the wrong magnetic order, or give one to a crystal that really has none.", "A U can give moments to a compound with one d electron that really has none, as it does the metal SrVO₃, and VO₂, whose ions really pair."], "caution": "Some of these results are doubtful; see the notes after them.", "values": {"sites": {"Ba": {"Vzz_1e21_V_per_m2": -2.72, "asymmetry": 0.78, "isotope": "137Ba", "quadrupole_coupling_size_MHz": 15.5, "highest_NQR_line_MHz": 8.52}, "Nd": {"Vzz_1e21_V_per_m2": null}, "Mo": {"Vzz_1e21_V_per_m2": 6.63, "asymmetry": 0.11, "isotope": "95Mo", "quadrupole_coupling_size_MHz": 3.53, "highest_NQR_line_MHz": 1.06}, "O1": {"Vzz_1e21_V_per_m2": -0.83, "asymmetry": 0.89, "Vzz_axis": "at 31° to its shortest bond (to Mo)", "isotope": "17O", "quadrupole_coupling_size_MHz": 0.512, "highest_NQR_line_MHz": 0.138}, "O2": {"Vzz_1e21_V_per_m2": -2.01, "asymmetry": 0.67, "Vzz_axis": "at 86° to its shortest bond (to Mo)", "isotope": "17O", "quadrupole_coupling_size_MHz": 1.25, "highest_NQR_line_MHz": 0.349}, "O3": {"Vzz_1e21_V_per_m2": -2.03, "asymmetry": 0.75, "Vzz_axis": "at 87° to its shortest bond (to Mo)", "isotope": "17O", "quadrupole_coupling_size_MHz": 1.25, "highest_NQR_line_MHz": 0.346}}}, "structure": {"cell": {"a": 6.042, "b": 6.007, "c": 6.081, "alpha": 59.7, "beta": 59.82, "gamma": 88.65}, "sites": [["Ba", "2i", 0.2591, 0.7552, 0.4929], ["Nd", "1a", 0, 0, 0], ["Mo", "1e", 0.5, 0.5, 0], ["O", "2i", 0.2177, 0.6636, 0.055], ["O", "2i", 0.3013, 0.2394, 0.4643], ["O", "2i", 0.3039, 0.2341, -0.0021]], "relaxed_in": "r²SCAN+U (U = 2.7 eV on Mo)", "starting_structure": "a measured one from the Crystallography Open Database"}, "ground_state": {"method": "r²SCAN+U", "program": "our DFT code", "energy_above_hull_meV_per_atom": 4, "magnetic_order_without_4f_moments": "antiferromagnetic"}, "notes_on_the_results": {"notes": ["In 10²¹ V/m², Vzz comes out as +5.45 (asymmetry 0.93) at Nd. That isn't given as a value, since the 4f electrons are frozen as a round shell, which leaves out their own gradient.", "By Löwdin's projections, O1's p orbital along the axis of Vzz holds 1.64 electrons, and the two across it 1.65 each on average; O2's p orbital along the axis of Vzz holds 1.70 electrons, and the two across it 1.64 each on average; O3's p orbital along the axis of Vzz holds 1.70 electrons, and the two across it 1.64 each on average. These counts move charge from anions to cations, so they compare only between sites with like neighbours, and to about 0.03 electron. In our tests an imbalance of under 0.2 electron followed the gradient poorly.", "Where the asymmetry is near 1, Vzz's sign and axis say little.", "The remaining notes are on the crystal's structure and ground state.", "The electrons with a U may settle in several states, and this is the lowest that a search found in this cell."]}, "run_times": {"this_property": ["Our DFT code, r²SCAN+U single point with electric field gradients (20 atoms, 126 k-points, spin-polarised): 47 s on 16 vCPUs (AMD EPYC).", "Our DFT code, r²SCAN+U single point (20 atoms, 126 k-points, spin-polarised): 71 s on 16 vCPUs (AMD EPYC).", "Together these used 31 vCPU-minutes."]}}